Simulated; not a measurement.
{"formula": "Am6ZrO12", "space_group": "R-3", "property": "relaxed structure and formation energy", "method": {"name": "r²SCAN", "program": "dft", "known_error": "On compounds of Pa to Cm in our tests, with or without rVV10, it missed over 50 measured formation enthalpies by 0.07 to 0.08 eV per atom and 147 volumes by 2.2% on average."}, "notes": ["DFT took every step of the relaxation. No distortion of lower symmetry was looked for, except any that an order of spins or orbitals brings, so the crystal may be unstable against one.", "The values with spin–orbit coupling rest on a further run, with no atom moved and the spins started along c. All the others leave it out. With Pa to Cm we haven't tested the coupling's effect on the formation energy against measurement, and it can differ much between functionals and between programs.", "The hull is built from a list of measured and predicted phases of these elements, in the same method. Most of those were relaxed by a learned potential and then loosely by DFT, which in a few left the potential's cell as it was.", "In our tests the cohesive energies of 22 transition metals missed by 0.4 eV per atom on average, and a compound carries its elements' errors in proportion.", "In our tests the cohesive energies of Th to Cm missed by up to 1 eV per atom.", "The density takes Am's mass number as 243.", "The states at the Fermi level are averaged over about 0.1 eV.", "A label such as O1 counts that element's sites, in the structure's order.", "Our list of phases has no other structure of this formula, so none was compared.", "Nearly all the compounds of Am from which the hull is built are copies of like elements' compounds, so a missing competing phase is likelier than usual.", "A partly filled 5f shell has several states in r²SCAN, and a calculation can end in one that is up to 0.1 eV per atom above the lowest, with another gap and another ranking of the magnetic orders. In our tests against measurement, r²SCAN bound trivalent americium too weakly, by about 0.8 eV for each Am atom, and tetravalent by 0.4. So it can make americium divalent where it really isn't.", "The moments on americium are the spins alone, without the orbital moment, which opposes the spin and is usually as large or larger. The real moments on americium, and their order, may be quite different, or they may vanish.", "Americium has no stable isotope, so this crystal is radioactive.", "r²SCAN can give a metal moments that are too large, or that the real one lacks, and can choose the wrong order."], "caution": "Some of these results are doubtful; see the notes after them.", "values": {"formation_energy_eV_per_atom": -3.318, "energy_above_hull_meV_per_atom": 0, "cohesive_energy_eV_per_atom": 6.13, "band_gap_eV": 0.0, "states_at_fermi_level_per_eV_per_atom": 0.55, "unenhanced_sommerfeld_coefficient_mJ_per_K2_per_mol_of_atoms": 1.29, "density_g_per_cm3": 10.42, "volume_Å3_per_atom": 14.61, "magnetic_order": "ferromagnetic", "kind_of_order_is_decided_in_this_method": true, "net_moment_μB_per_formula_unit": 34.0, "formation_energy_with_spin_orbit_eV_per_atom": -3.389, "band_gap_with_spin_orbit_eV": 0.0, "states_at_fermi_level_with_spin_orbit_per_eV_per_atom": 0.64, "dimensions_of_bonding": 3, "is_polar": false, "nearest_neighbours_Å": {"Zr–O": 2.12, "Am–O": 2.24}, "neighbours": {"Am": "7 O at 2.24 to 2.56 Å", "Zr": "6 O at 2.12 Å [ZrO₆ octahedron, angles 82 to 98°]", "O1": "4 Am at 2.24 to 2.45 Å", "O2": "1 Zr at 2.12 Å and 3 Am (1 at 2.32, 1 at 2.39 and 1 at 2.56 Å)"}, "shortest_distances_of_other_pairs_Å": {"Am–Zr": 3.65, "Am–Am": 3.65}, "lowest_mixture_of_other_formulas": [{"formula": "Am7O12", "space_group": "R-3", "share_of_atoms": 0.667, "formation_energy_eV_per_atom": -3.207, "structure_is_by_analogy": true}, {"formula": "Am2Zr2O7", "space_group": "Fd-3m", "share_of_atoms": 0.289, "formation_energy_eV_per_atom": -3.545, "structure_is_by_analogy": true}, {"formula": "Am2O3", "space_group": "Ia-3", "share_of_atoms": 0.044, "formation_energy_eV_per_atom": -3.215}], "energy_above_that_mixture_meV_per_atom": -13}, "structure": {"cell": {"a": 10.035, "c": 9.548}, "sites": [["Am", "18f", 0.0489, 0.2572, 0.6555], ["Zr", "3a", 0, 0, 0], ["O", "18f", 0.0336, 0.2246, 0.401], ["O", "18f", 0.0403, 0.2007, 0.8917]], "relaxed_in": "r²SCAN", "before_relaxation": {"source": "a guess, made by putting other elements into another crystal's structure, with its cell estimated from like compounds, by learned potentials and a fit to DFT's volumes", "space_group": "R-3", "cell": {"a": 9.994, "c": 9.415}, "sites": [["Am", "18f", 0.0492, 0.2562, 0.6557], ["Zr", "3a", 0, 0, 0], ["O", "18f", 0.0365, 0.224, 0.4003], ["O", "18f", 0.0421, 0.201, 0.8916]]}}, "notes_on_the_results": {"notes": ["Through its 7 O, Am shares edges with 8 Am and 1 Zr, and corners with 2 Am and 1 Zr. Through its 6 O, Zr shares edges with 6 Am, and corners with 6 Am.", "The formation energy is relative to distorted double hcp Am (antiferromagnetic in r²SCAN, unlike the real metal), ω-Zr (lower in r²SCAN than its usual form) and O₂ molecules.", "The relaxed crystal is itself among the listed phases, one built by analogy with a form of Pu₆ZrO₁₂.", "r²SCAN puts the filled 5f levels of americium too high and the empty ones too low, which can close a gap, and then makes its magnetic order unreliable. Such salts are usually insulators, so the real crystal may well have a gap."]}, "run_times": {"relaxation_and_ground_state": ["r²SCAN single point (19 atoms, 54 k-points, spin-polarised): 62 s on 4 vCPUs (Intel Xeon).", "r²SCAN single point, 15 runs (spin-polarised): from 14 s (38 atoms, 4×4×4 k-mesh, light settings) to 10 min (76 atoms, 81 k-points) on 16 vCPUs, summing to 27 min.", "r²SCAN relaxation, 3 runs (spin-polarised): from 3.3 min (19 atoms, 160 k-points, 7 steps) to 11 min (38 atoms, 96 k-points, 5 steps) on 16 vCPUs, summing to 23 min.", "r²SCAN single point with band energies, 2 runs (19 atoms, 324 k-points, spin-polarised): 40 s (bands at 26 k-points) and 2.3 min (bands at 156 k-points) on 16 vCPUs.", "r²SCAN single point with density of states (19 atoms, 81 k-points, 648-point k-mesh for the density of states, spin-polarised): 21 s on 16 vCPUs (AMD EPYC).", "r²SCAN+SOC single point with density of states (19 atoms, 81 k-points, 648-point k-mesh for the density of states): 4.7 min on 16 vCPUs (AMD EPYC).", "Together these used 16 vCPU-hours."]}}